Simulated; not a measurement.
{"formula": "NaPbVO4", "space_group": "P2_1/m", "property": "refractive index and optical absorption", "method": {"name": "r²SCAN+rVV10 by independent particles, moved to HSE06's gap, without excitons, local fields, phonons or spin–orbit coupling", "program": "dft", "known_error": "In our tests on 54 crystals with direct gaps over 1.2 eV, it missed the refractive index measured below the gap by 3% on average, while Abbe numbers were about a quarter too high, and absorption near the edge was often only half the measured."}, "notes": ["If p, d or f levels of Pb form a band edge, spin–orbit coupling mixes them, which can brighten a weak or forbidden transition, though not one that parity forbids.", "The onsets share the error of HSE06's gap. In our tests on 35 oxides of early transition metals to which it gave over 4 eV, HSE06's gap was always wider than the measured one, mostly an edge of absorption, by 1.0 eV on average.", "Coordinates of k are in the reciprocal axes of the conventional cell.", "The remaining notes are on the crystal's structure and ground state.", "In a chromate or an alkali metal's vanadate, the gap in r²SCAN+rVV10 can be too wide, as four were by 15 to 23% in our tests.", "With spin–orbit coupling a gap in r²SCAN+rVV10 is usually too narrow, so it needn't be nearer the real one than the gap without."], "caution": "Some of these results are doubtful; see the notes after them.", "structure": {"cell": {"a": 5.884, "b": 5.723, "c": 6.674, "beta": 108.13}, "sites": [["Na", "2e", 0.1839, 0.25, 0.0567], ["Pb", "2e", 0.2714, 0.25, 0.5843], ["V", "2e", 0.7281, 0.25, 0.1692], ["O", "2e", 0.5535, 0.25, 0.3287], ["O", "2e", 0.5616, 0.25, 0.9102], ["O", "4f", 0.0833, 0.5115, 0.7712]], "relaxed_in": "r²SCAN+rVV10", "starting_structure": "a calculated one from the Alexandria database"}, "values": {"refractive_index_at_long_wavelengths": 2.03, "electronic_permittivity": 4.13, "refractive_index_at_589_nm": 2.09, "refractive_index_at_589_nm_by_polarisation": {"at 9° from a": 2.06, "along b": 2.06, "nearly perpendicular to the ab plane": 2.16}, "birefringence_at_long_wavelengths": 0.085, "birefringence_at_589_nm": 0.097, "abbe_number": 24, "onset_of_direct_absorption_at_1_per_μm_eV": 4.92, "onset_above_band_gap_eV": 0.37, "onset_of_direct_absorption_at_10_per_μm_eV": 4.97, "direct_absorption_at_589_nm_per_μm": 0, "efficiency_of_an_ideal_solar_cell_0.5_μm_thick_by_direct_absorption_percent": 0.0}, "ground_state": {"method": "r²SCAN+rVV10", "program": "dft", "energy_above_hull_meV_per_atom": 41, "magnetic_order": "none"}, "notes_on_the_results": {"notes": ["Every transition is moved up by 1.01 eV, which makes the least direct gap 4.92 eV, as in HSE06. The band gap in HSE06 is 4.55 eV, and without phonons nothing is absorbed between the two.", "The transition across r²SCAN+rVV10's least direct gap, at a point near k = (0.3, 0.15, −0.54), is weak: its Kane energy 2|p|²/m is 0.44 eV, as a mean over polarisations. The first transition at that point whose mean Kane energy is 1 eV or more lies 1.12 eV higher. But absorption is strong just above that gap, so the transition across the least direct gap doesn't describe the edge.", "The polarisations' onsets lie close together: their spread, from where one reaches 1 per μm to where all do, is 0.03 eV.", "Up to 12 eV, the mean ε₂, smoothed by 0.1 eV, has peaks of 5.1 at 5.7 eV, 7.5 at 7.1 eV, 7.7 at 8.2 eV and 1.1 at 11.3 eV.", "Spin–orbit coupling, which is left out, narrows the least direct gap by 0.20 eV, and may move the onsets by as much."]}, "run_times": {"this_property": ["HSE06 single point with band energies (14 atoms, 24 k-points, bands at 7 k-points): 15 s on 16 vCPUs (Intel Xeon).", "r²SCAN+rVV10 single point with independent-particle optics (14 atoms, 80 k-points, 115 bands, k·p interpolation between the k-points): 70 s on 4 vCPUs (Intel Xeon).", "r²SCAN+rVV10 single point with independent-particle optics (14 atoms, 80 k-points, 1 k-point for the optics, 36 empty bands): 40 s on 4 vCPUs (Intel Xeon).", "Together these used 11 vCPU-minutes."]}}